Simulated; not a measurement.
{"formula": "YHfF7", "space_group": "P2_1", "property": "spin–orbit splittings at the band edges", "method": {"name": "r²SCAN with spin–orbit coupling", "program": "dft", "known_error": "In our tests on 11 semiconductors with no atom heavier than tellurium, r²SCAN's split-off energies were typically 5% under the measured ones (in Carrier and Wei, arXiv:cond-mat/0403409), while its gaps are usually too narrow, and its spin splittings have had only one test against measurement (Sakano et al., arXiv:1205.3005)."}, "notes": ["The bands, and so the gap, were made self-consistent with spin–orbit coupling, with no atom moved.", "Coordinates of k are in the reciprocal axes of the conventional cell.", "The remaining notes are on the crystal's structure and ground state.", "The gap of a halide in r²SCAN is typically 25 to 35% too narrow, by our tests."], "structure": {"cell": {"a": 6.021, "b": 5.748, "c": 8.196, "beta": 103.04}, "sites": [["Y", "2a", 0.153, 0, 0.1872], ["Hf", "2a", 0.3154, 0.9922, 0.7256], ["F", "2a", 0.04, 0.2955, 0.0186], ["F", "2a", 0.0686, 0.2299, 0.7086], ["F", "2a", 0.0999, 0.7222, 0.7089], ["F", "2a", 0.2662, -0.0019, 0.4767], ["F", "2a", 0.3629, 0.9898, 0.9748], ["F", "2a", 0.4395, 0.2535, 0.2655], ["F", "2a", 0.4337, 0.729, 0.2546]], "relaxed_in": "r²SCAN", "starting_structure": "a calculated one from the Materials Project"}, "values": {"r²SCAN_gap_without_the_coupling_eV": 7.6, "r²SCAN_gap_with_the_coupling_eV": 7.55, "valence_top_at": "near k = (0.33, 0, 0.33)", "conduction_bottom_at": "near k = (0, 0, 0.12)", "valence_spin_splitting_meV": 1, "conduction_spin_splitting_meV": 14, "conduction_spin_splitting_coefficient_α_eV_Å": 0.08}, "ground_state": {"method": "r²SCAN", "program": "dft", "energy_above_hull_meV_per_atom": 14, "magnetic_order": "none"}, "notes_on_the_results": {"notes": ["Without the coupling, the valence edge at the zone-boundary point k = (0.5, 0, −0.5) has three levels within 251 meV. With it, the second pair of levels there lies 151 meV lower than the first, and the third 253 meV lower. The closest fit to one threefold level has a split-off energy of 24 meV. That doesn't count as a value, since unrelated levels can fit so small an energy by chance.", "Without the coupling, the conduction edge isn't a threefold level that lies clear of the other bands, so it gets no split-off energy.", "Spins at the valence edge: the band's two branches lie 1.1 meV apart. The edge is a valley away from the k-points at which time reversal makes them meet, so it has no linear coefficient.", "Spins at the conduction edge: the band's two branches lie 14 meV apart. The edge lies 0.098 Å⁻¹ from Γ, where time reversal makes them meet, and 3.2 meV lower than the band there. Near Γ they part by 2αk, with a linear coefficient α of 0.08 eV Å along [1 0 1], 0.06 along [2 0 −1], and next to nothing at right angles to both. The spins turn the opposite way to k as k goes round the point, in Dresselhaus's pattern. Their component along any one axis makes up at most 74% of their squared length, with each direction of k weighted by its splitting squared. But the spin–orbit field that splits the branches keeps less to one axis than the spins do, since they follow it more fully along some axes than along others. The field's share, which is the largest α² over the sum of α² along α's three principal axes, is 68%, and counts as the overall share. Rashba's pattern makes up 5% of the spins' squared length, with the same weights."]}, "run_times": {"this_property": ["r²SCAN+SOC single point with band energies (18 atoms, 36 k-points, with a search for the band edges over many further k-points): 73 s on 16 vCPUs (AMD EPYC)."]}}